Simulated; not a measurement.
{"step": "CCC* → C2* + C*", "face": "Rh(111)", "about": "Part of a survey of atoms and small clusters of C, B, Si and P, some with N or O, which a precursor or co-reactant might leave in the thermal atomic layer deposition of Rh on itself. The slab was cut from the crystal at rev-vdW-DF2's lattice (a = 3.811 Å), and is 6.6 Å thick, with its lowest 50% of atoms held. In rev-vdW-DF2's tests of this slab with Cl, CO and an adatom, a finer k-mesh than the energies' moved an energy of adsorption by up to 0.01 eV (0.6%), a wider cell (where the site was the same) by 0.04 eV (2.1%), and more held layers by 0.06 eV (3.0%), where the percentages are of those energies' mean size. The clean slab has no moment in rev-vdW-DF2, but r²SCAN+rVV10 has a magnetic state that is 3 meV an atom lower, which isn't used.", "method": "Plane-wave PAW DFT in our DFT code. rev-vdW-DF2 made the structures and vibrations, from starts that learned potentials proposed, and r²SCAN+rVV10, optB88-vdW and RPBE are single points on those structures. optB88-vdW is close kin to rev-vdW-DF2, so their agreement shows little, and RPBE has no dispersion, so it binds large fragments too weakly. A star marks what is adsorbed. Each fragment is alone in its cell on a clean face, where a film that grows is crowded and rough. Energies are electronic, with no zero-point energy unless they say so. The slab is Rh64, with its lowest 32 atoms held, in a cell of 1.01 nm² by 22.5 Å, with a dipole correction. Its k-mesh is 2×2 shifted for structures and 3×3 shifted for energies, which are extrapolated from a Gaussian smearing of 0.2 eV. Each energy had a search for lower electronic states. rev-vdW-DF2's also tested for a magnet, and the other methods have spin only where it found one. Wavenumbers are with the slab held still, so by the reduced mass the stretch of a bond to one of its atoms is too low, by up to about half where that atom is much the lighter. Reactants and products are each at their lowest found, and apart, from runs that aren't among those timed here. Atoms count as bonded within 1.22 times the sum of their covalent radii plus 0.1 Å, and hollows of different stacking aren't told apart.", "search": "The learned potential PET-MAD began 18 scans and 40 guesses with the bonds half made, and refined the lowest, which it also tried at 24 other places. Another learned potential climbed from 32 copies of the lowest tops. DFT tried 2 of the lowest paths, and a lower one may exist. Moves between sites and conformers are taken to be faster than the step. One calculator jumped between all these structures, which is the likely cause of any warning on its trajectory's energy.", "known_errors": ["Against 15 barriers of small molecules on Ru, Rh, Ir and NiAl, derived from measurements (three are those of functionals that match molecular beams, one of them RPBE), the mean absolute error was 0.41 eV (46% of the mean size) in rev-vdW-DF2, 0.50 (55%) in r²SCAN+rVV10, 0.35 (39%) in optB88-vdW and 0.16 (18%) in RPBE. On average rev-vdW-DF2 put the 7 from the gas 0.56 eV (77%) too low, the 5 splittings on the surface 0.29 eV (31%) too low and the 3 recombinations 0.28 eV (22%) too high. In rev-vdW-DF2, 29 differences between them of over 0.2 eV (0.87 on average) were 58% off, and 86% had the right sign. So rev-vdW-DF2 missed our pass mark (0.2 eV and 25%, with differences under 50% off and 85% right in sign). RPBE met it. Trends between faces are barely tested. No measured case had a halogen, a precursor or a large ligand, or was on Mo or a silicide.", "No measured case had B, Si, P, a bare cluster or a C–C scission, and the error in an energy of formation grows with each atom.", "A random 162 steps were searched again on PET-MAD alone, about three times as hard and from another seed. In rev-vdW-DF2 its top was over 0.1 eV lower (about 14% of a typical barrier) in 24, and that much higher in 11. Only 10 of the lower ones were converged saddles that lead to the products, and those were at most 0.5 eV lower.", "As a test of the program alone, VASP made r²SCAN+rVV10 single points on the same structures for 1099 steps of smaller fragments without spin. Its barriers differed from our DFT code's by a mean 0.004 eV (0.6% of their mean size), and by at most 0.03."], "outcome": "The top is a saddle that was converged on DFT's forces, with a negative curvature along its mode. DFT relaxations from its two sides gave the structures before and after it. Those could stop at 0.05 eV/Å, so either may be a shelf and no true minimum.", "top_above_the_reactants_eV": {"rev-vdW-DF2": 1.17, "r²SCAN+rVV10": 1.15, "optB88-vdW": 1.23, "RPBE": 1.19, "range": "0.08 eV, 7% of their mean size (0.08 eV without RPBE)"}, "reaction_energy_eV": {"rev-vdW-DF2": -0.23, "r²SCAN+rVV10": -0.38, "optB88-vdW": -0.19, "RPBE": -0.21, "range": "0.19 eV, 75% of their mean size (0.19 eV without RPBE)", "signs": "agree"}, "rates": {"about": "By transition-state theory, at kT/h over the highest in free energy of the top and the two sides, with no tunnelling, diffusion or count of equivalent paths. Where two fragments meet, a constant is per site, and is to be multiplied by both coverages. The adsorbate's atoms vibrate harmonically on a rigid slab, with imaginary modes and those under 50 cm⁻¹ raised to that, which understates the entropy of what is loosely bound.", "°C": [200, 300, 400], "forward": {"rev-vdW-DF2_zero_point_change_to_the_top_eV": -0.06, "rev-vdW-DF2_prefactor_over_the_top_at_300_°C_per_s": "6.5e+12", "log10_rate_constant_per_s": {"rev-vdW-DF2": [0.9, 3.0, 4.5], "r²SCAN+rVV10": [1.1, 3.2, 4.7], "optB88-vdW": [0.3, 2.5, 4.1], "RPBE": [0.7, 2.8, 4.4], "range": [0.8, 0.7, 0.6], "range_without_RPBE": [0.8, 0.7, 0.6]}}, "backward": {"rev-vdW-DF2_zero_point_change_to_the_top_eV": -0.04, "rev-vdW-DF2_prefactor_over_the_top_at_300_°C_per_s": "9.6e+12", "log10_rate_constant_per_s": {"rev-vdW-DF2": [-1.7, 0.9, 2.8], "r²SCAN+rVV10": [-3.0, -0.1, 1.9], "optB88-vdW": [-1.8, 0.8, 2.7], "RPBE": [-1.6, 1.0, 2.8], "range": [1.4, 1.1, 0.9], "range_without_RPBE": [1.3, 1.0, 0.9]}}}, "in_rev-vdW-DF2": {"apart": {"CCC*": "C to 3 Rh (×2); C to 1 Rh", "C*": "C to 3 Rh", "C2*": "C to 3 Rh (×2)"}, "along_the_path": {"before": {"eV_against_the_top_on_the_structures_mesh": -1.18, "parting_C2–C3_Å": 1.37, "bonded": "C to 3 Rh (×2); C to 1 Rh"}, "top": {"eV_against_the_top_on_the_structures_mesh": 0.0, "parting_C2–C3_Å": 2.02, "bonded": "C to 3 Rh (×3)"}, "after": {"eV_against_the_top_on_the_structures_mesh": -0.09, "parting_C2–C3_Å": 2.41, "bonded": "C to 3 Rh (×3)"}}, "at_the_top": {"bonds_to_the_slab_Å": {"C1–Rh(s)": [1.98, 2.07, 2.12], "C2–Rh(s)": [2.06, 2.11, 2.27], "C3–Rh(s)": [1.85, 1.95, 1.96]}, "own_bonds_Å": {"C1–C2": 1.38}, "bader_charge_e": -0.92, "bader_charges_e": {"C1": -0.33, "C2": -0.25, "C3": -0.33}, "work_function_eV": {"clean": 5.43, "with_it": 5.58}, "d_band_centre_of_the_bonded_atoms_when_clean_eV": -1.77, "largest_move_of_a_slab_atom_Å": 0.27, "wavenumbers_cm-1": "208i 312 336 359 446 453 476 535 1234", "structure_Å": "C1 0.00 0.00 1.35; C2 -0.11 -1.36 1.48; C3 1.61 -2.35 1.12; Rh(s) -1.41 -0.72 0.01; Rh(s) 1.54 -0.70 0.07; Rh(s) 0.08 1.59 0.17; Rh(s) 0.03 -3.09 0.26; Rh(s) 2.90 -3.14 0.06"}}, "run_times": ["a search for a fragment's poses with the learned potential PET-MAD (67 atoms): 333 s on 16 vCPUs (Intel Xeon).", "a search for a step's saddles with the learned potential PET-MAD (67 atoms): 257 s on 16 vCPUs (AMD EPYC).", "rev-vdW-DF2 search for a saddle and its ends in our DFT code, with the learned potential PET-MAD choosing the steps (67 atoms): 407 s on 16 vCPUs (AMD EPYC).", "rev-vdW-DF2 relaxation of a slab in our DFT code (64 atoms): 27 s on 16 vCPUs (AMD EPYC).", "rev-vdW-DF2 single point on a slab in our DFT code, with a search for lower electronic states, 3 runs (64 to 67 atoms): 21 to 338 s each on 16 vCPUs (AMD EPYC, Intel Xeon).", "r²SCAN+rVV10 single point on a slab in our DFT code, with a search for lower electronic states, 2 runs (64 to 67 atoms): 103 to 146 s each on 16 vCPUs (AMD EPYC).", "optB88-vdW single point on a slab in our DFT code, with a search for lower electronic states, 2 runs (64 to 67 atoms): 43 to 55 s each on 16 vCPUs (AMD EPYC).", "RPBE single point on a slab in our DFT code, with a search for lower electronic states, 2 runs (64 to 67 atoms): 26 to 41 s each on 16 vCPUs (AMD EPYC).", "searches for saddles and their ends with a learned potential, and not DFT (67 atoms): 28 s on one shared H100.", "rev-vdW-DF2 force constants of an adsorbate by finite differences in our DFT code (67 atoms): 999 s on 16 vCPUs (Intel Xeon)."]}